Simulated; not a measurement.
{"material": "AlN with Zn on 8.33% of the cation sites and Si on 8.33% of the cation sites, as a (0001) film at +2% biaxial strain", "wanted": "its permittivity, stiffness and piezoelectric constants", "series": ["AlN with 4 X on cation sites and 4 Si on cation sites, in a cell of 48 formula units, as a film at +2% strain: the element X changes", "AlN with 4 Zn on cation sites and 4 X on cation sites, in a cell of 48 formula units, as a film at +2% strain: the element X changes", "AlN with 4 Zn on cation sites and 4 Si on cation sites, in a cell of 48 formula units, as a film: the strain changes", "AlN with n Zn on cation sites and n Si on cation sites, in a cell of 48 formula units, as a film at +2% strain: the number n changes"], "method": "Plane-wave PAW DFT in our DFT code, at 0 K, in a neutral periodic cell of 48 formula units, Al40Zn4Si4N48, with a smooth cutoff centred at 570 eV (510 in HSE06). Structures were searched with the learned potential PET-MAD, and relaxed on the forces of r²SCAN+rVV10. The cations are in one fixed quasi-random arrangement. The film is a bulk cell with no surfaces, whose plane is held at this strain from the same composition's stress-free wurtzite phase (positive is tensile). Its height is free. Values in r²SCAN, PBEsol and LDA are each relaxed again in that functional, on its own lattice. Gaps are between the last filled and the first empty level on four k-points that include Γ, after a search for lower electronic states, and HSE06's are on the r²SCAN+rVV10 structures. Optical permittivities and Born charges are by perturbation theory, on k-points that our DFT code refines. The ions' harmonic response, the stiffness and the Berry phases are by finite differences on the k-point (¼, ¼, ¼).", "definitions": "Permittivities are relative and at fixed strain, stiffnesses are at fixed field, and piezoelectric constants are the proper ones. All are those of one domain, with no part from moving walls, hopping defects or a change of phase. Axis 3 is c, from a cation to the anion that it bonds along c, and the tensors are averaged about it. d33f = e33/C33 and e31f = e31 − e33·C13/C33 are a clamped film's, kt² = e33²/(e33² + ε₀·ε33·C33), and the sound speed is the longitudinal one at open circuit. Stiffnesses are the slopes of the stress in the strained state, and C13 is that of σ3. The effective polar frequency is that at which one vibration with all the Born charges' strength would give the ions' part of the permittivity. The shifts are means along axis 3, for a field or a strain along it, and linearity is tested only there. Coordinations are Hoppe's effective ones.", "known_errors": ["Mean errors of r²SCAN+rVV10 against measurements at room temperature, with marks that were set beforehand: undoped wurtzites' stiffness, 5% on 15 values (mark 10%); undoped wurtzites' piezoelectric constants, 17% on 6 values (mark 20%); undoped wurtzites' static permittivity, 8% on 5 values (mark 15%); AlScN's stiffness, 5% on 14 values (mark 10%) and 8% on 6 changes with doping (mark 50%); AlScN's piezoelectric constants e, 10% on 11 values (mark 20%) and 22% on 2 changes with doping (mark 50%); AlScN's piezoelectric constants d, 13% on 7 values (mark 30%); d33 in wurtzite alloys other than AlScN, 57% on 4 values (mark 30%), which misses; their gain in d33, 37% on 6 changes with doping (mark 50%); AlN alloys' coupling, 36% on 7 values (mark 30%) and 65% on 2 changes with doping (mark 50%), which misses; AlN alloys' sound speed, 6% on 5 values (mark 7%) and 20% on 3 changes with doping (mark 50%); AlN alloys' static permittivity, 19% on 8 values (mark 20%); wurtzites' optical permittivity, 12% on 11 values (mark 10%) and 37% on 5 changes with doping (mark 50%), which misses.", "For AlN and its alloys alone, the sizes were off by these amounts: static permittivity −35 to +15% (9 values); constants e −13 to +24% (14 values); constants d −22 to +28% (9 values); coupling −4 to +94% (7 values); stiffness −16 to +14% (19 values); optical permittivity −6 to −3% (3 values).", "Most alloys' measured values are films' or resonators', and laboratories differ by up to about half, so that error may not all be the method's. Strained films, GaN's piezoelectric constants and hosts other than AlN, GaN and ZnO weren't checked against measurements.", "Against denser k-meshes, in three alloys, the semilocal permittivities, stiffnesses and e33 moved by 0.2% at most, and the shears' e by under 2%.", "In 8 polar cells VASP, along our DFT code's patterns of shifts, differed on average by 12.6% in the ions' part of ε33, 1.2% in e33 and 0.3% in C33.", "In 12 nitride alloys, the standard deviation between two or three quasi-random arrangements was 0 to 8% in e33, 1 to 12% in d33f and 0 to 5% in ε33."], "phases": {"wurtzite": {"static_permittivity_33": {"r²SCAN+rVV10": 9.94, "r²SCAN": 9.96, "PBEsol": 10.72, "LDA": 10.42}, "static_permittivity_11": {"r²SCAN+rVV10": 8.55, "r²SCAN": 8.6, "PBEsol": 9.09, "LDA": 8.85}, "optical_permittivity_33": {"r²SCAN+rVV10": 4.56, "r²SCAN": 4.54, "PBEsol": 4.98, "LDA": 4.87}, "optical_permittivity_11": {"r²SCAN+rVV10": 4.39, "r²SCAN": 4.38, "PBEsol": 4.77, "LDA": 4.66}, "e33_C_per_m2": {"r²SCAN+rVV10": 1.79, "r²SCAN": 1.73, "PBEsol": 1.9, "LDA": 1.97}, "e31_C_per_m2": {"r²SCAN+rVV10": -0.45, "r²SCAN": -0.42, "PBEsol": -0.49, "LDA": -0.52}, "e15_C_per_m2": {"r²SCAN+rVV10": -0.18, "r²SCAN": -0.16, "PBEsol": -0.21, "LDA": -0.23}, "d33f_pm_per_V": {"r²SCAN+rVV10": 5.53, "r²SCAN": 5.35, "PBEsol": 6.43, "LDA": 6.36}, "e31f_C_per_m2": {"r²SCAN+rVV10": -1.03, "r²SCAN": -0.97, "PBEsol": -1.16, "LDA": -1.22}, "thickness_coupling_kt2_percent": {"r²SCAN+rVV10": 10.1, "r²SCAN": 9.5, "PBEsol": 11.4, "LDA": 12.0}, "C33_GPa": {"r²SCAN+rVV10": 324, "r²SCAN": 324, "PBEsol": 296, "LDA": 310}, "C11_GPa": {"r²SCAN+rVV10": 359, "r²SCAN": 357, "PBEsol": 334, "LDA": 352}, "C12_GPa": {"r²SCAN+rVV10": 110, "r²SCAN": 107, "PBEsol": 108, "LDA": 115}, "C13_GPa": {"r²SCAN+rVV10": 105, "r²SCAN": 102, "PBEsol": 104, "LDA": 110}, "C44_GPa": {"r²SCAN+rVV10": 122, "r²SCAN": 122, "PBEsol": 112, "LDA": 116}, "sound_speed_along_c_km_per_s": {"r²SCAN+rVV10": 10.23, "r²SCAN": 10.22, "PBEsol": 9.88, "LDA": 10.03}, "gap_eV": {"r²SCAN+rVV10": 3.55, "r²SCAN": 3.56, "PBEsol": 2.91, "LDA": 3.15, "HSE06": 4.37}, "lattice_constants_A": {"r²SCAN+rVV10": [3.163, 4.929], "r²SCAN": [3.167, 4.937], "PBEsol": [3.171, 4.933], "LDA": [3.146, 4.893]}, "what_explains_them_in_r²SCAN+rVV10": {"c_over_a": 1.558, "mean_u": 0.3861, "least_and_most_buckling_of_a_column_A": [0.47, 0.64], "volume_per_cation_site_A3": 21.35, "density_g_per_cm3": 3.444, "by_element": {"Al": {"coordination": 3.9, "bond_A": 1.902, "bader_charge_e": 2.5, "born_charge_11_33_e": [2.57, 2.73], "shift_against_N_pm_per_MV_per_cm": 0.24, "shift_against_N_pm_per_percent_of_strain": 1.09}, "Zn": {"coordination": 4.0, "bond_A": 2.034, "bader_charge_e": 1.1, "born_charge_11_33_e": [1.79, 1.91], "shift_against_N_pm_per_MV_per_cm": 0.24, "shift_against_N_pm_per_percent_of_strain": 0.97}, "Si": {"coordination": 3.9, "bond_A": 1.792, "bader_charge_e": 3.13, "born_charge_11_33_e": [3.08, 3.35], "shift_against_N_pm_per_MV_per_cm": 0.18, "shift_against_N_pm_per_percent_of_strain": 0.89}, "N": {"coordination": 3.8, "bond_A": 1.896, "bader_charge_e": -2.43, "born_charge_11_33_e": [-2.54, -2.71]}}, "mean_stress_in_the_plane_GPa": 8.7, "effective_polar_frequency_11_33_per_cm": [622, 584], "ions'_part_of_the_permittivity_33": {"linear": 5.38, "between fields of ±1 MV/cm": 5.38}, "with_the_ions_clamped": {"e33_C_per_m2": -0.38, "C33_GPa": 444}, "ions'_part_of_e33_C_per_m2": {"linear": 2.18, "between strains of ±0.5%": 2.18}}}}, "changes": {"from": "AlN with Zn on 8.33% of the cation sites and Si on 8.33% of the cation sites, as a (0001) film at 0% biaxial strain", "the wurtzite phase's static permittivity along c": {"r²SCAN+rVV10": 0.4, "r²SCAN": 0.39, "PBEsol": 0.49, "LDA": 0.48, "methods_agree_on_the_sign": "yes"}, "the wurtzite phase's e33, in C/m²": {"r²SCAN+rVV10": 0.39, "r²SCAN": 0.39, "PBEsol": 0.42, "LDA": 0.43, "methods_agree_on_the_sign": "yes"}, "the wurtzite phase's d33 with its plane clamped, in pm/V": {"r²SCAN+rVV10": 1.86, "r²SCAN": 1.81, "PBEsol": 2.23, "LDA": 2.18, "methods_agree_on_the_sign": "yes"}, "the wurtzite phase's thickness coupling kt², in %": {"r²SCAN+rVV10": 4.4, "r²SCAN": 4.2, "PBEsol": 5.0, "LDA": 5.2, "methods_agree_on_the_sign": "yes"}, "the wurtzite phase's C33, in GPa": {"r²SCAN+rVV10": -57, "r²SCAN": -55, "PBEsol": -56, "LDA": -59, "methods_agree_on_the_sign": "yes"}}, "r²SCAN+rVV10_structure_of_the_wurtzite_phase": {"cell_A": [[9.488, 0.0, 0.0], [0.0, 10.956, 0.0], [0.0, 0.0, 9.858]], "fractional_positions": {"Al": "0.9990 0.9988 0.9991; 0.1676 0.2495 0.9977; 0.0015 0.1674 0.2494; 0.1656 0.4145 0.2496; 0.0016 0.9993 0.5010; 0.1691 0.2483 0.5021; 0.9994 0.1671 0.7504; 0.1674 0.4161 0.7475; 0.9998 0.4989 0.9960; 0.1700 0.7492 0.9972; 0.9985 0.6646 0.2510; 0.1686 0.9184 0.2511; 0.0015 0.5023 0.5024; 0.1614 0.7520 0.5025; 0.9999 0.6678 0.7511; 0.1658 0.9171 0.7522; 0.3345 0.9981 0.9960; 0.5007 0.2515 0.9992; 0.3337 0.1662 0.2500; 0.4976 0.4164 0.2459; 0.4965 0.2484 0.5030; 0.3347 0.1642 0.7514; 0.3331 0.5021 0.9982; 0.4987 0.7464 0.9950; 0.5016 0.9211 0.2515; 0.5026 0.7520 0.5007; 0.5005 0.9158 0.7525; 0.8320 0.2527 0.9965; 0.6637 0.1680 0.2515; 0.6650 0.9996 0.5003; 0.8331 0.2474 0.5007; 0.6653 0.1668 0.7508; 0.8332 0.4173 0.7489; 0.6676 0.5005 0.9951; 0.8319 0.7502 0.9964; 0.8304 0.9204 0.2532; 0.6647 0.5006 0.5008; 0.8355 0.7524 0.5019; 0.6681 0.6672 0.7486; 0.8339 0.9174 0.7507", "Zn": "0.3328 0.9997 0.5043; 0.5007 0.4160 0.7512; 0.3342 0.6688 0.7483; 0.6673 0.0008 0.9986", "Si": "0.3333 0.6614 0.2512; 0.3320 0.4975 0.5008; 0.8355 0.4171 0.2527; 0.6689 0.6649 0.2539", "N": "0.9984 0.9999 0.1930; 0.1661 0.2519 0.1914; 0.0005 0.1688 0.4412; 0.1733 0.4226 0.4417; 0.9999 0.0027 0.6933; 0.1658 0.2497 0.6941; 0.9988 0.1679 0.9451; 0.1676 0.4177 0.9430; 0.9904 0.4945 0.1957; 0.1778 0.7413 0.1976; 0.9979 0.6645 0.4403; 0.1565 0.9103 0.4376; 0.0001 0.4996 0.6926; 0.1552 0.7551 0.6901; 0.0006 0.6651 0.9485; 0.1649 0.9151 0.9478; 0.3341 0.9989 0.1915; 0.5000 0.2524 0.1942; 0.3321 0.1774 0.4377; 0.4908 0.4245 0.4407; 0.3323 0.9983 0.7085; 0.4992 0.2406 0.6904; 0.3337 0.1679 0.9459; 0.4994 0.4203 0.9615; 0.3298 0.5077 0.1966; 0.5017 0.7328 0.1996; 0.3332 0.6562 0.4341; 0.5083 0.9098 0.4381; 0.3237 0.4958 0.6731; 0.5120 0.7530 0.6866; 0.3328 0.6648 0.9536; 0.4924 0.9078 0.9446; 0.6675 0.0028 0.2050; 0.8322 0.2638 0.1955; 0.6662 0.1703 0.4430; 0.8340 0.4171 0.4319; 0.6682 0.0005 0.6933; 0.8343 0.2522 0.6912; 0.6674 0.1790 0.9410; 0.8341 0.4192 0.9421; 0.6786 0.5047 0.1999; 0.8217 0.7445 0.1959; 0.6688 0.6648 0.4313; 0.8343 0.9166 0.4446; 0.6781 0.5054 0.6865; 0.8342 0.7495 0.6923; 0.6672 0.6653 0.9432; 0.8438 0.9101 0.9406"}}, "run_times": ["one phase's search with PET-MAD, and its r²SCAN+rVV10 relaxations in our DFT code (96 atoms): 165 s on 4 vCPUs (AMD EPYC).", "one phase's search with PET-MAD, and its r²SCAN+rVV10 relaxations in our DFT code (96 atoms): 112 s on 8 vCPUs (AMD EPYC).", "one phase's r²SCAN+rVV10 relaxations in our DFT code as a clamped film, with starts and steps from PET-MAD (96 atoms): 105 s on 8 vCPUs (AMD EPYC).", "r²SCAN+rVV10 relaxations and responses to fields and strains, for 1 phase, in our DFT code (96 atoms): 936 s on 16 vCPUs (Intel Xeon).", "the phases relaxed again in r²SCAN, in our DFT code, with steps from PET-MAD (96 atoms): 226 s on 8 vCPUs (Intel Xeon).", "r²SCAN relaxations and responses to fields and strains, for 1 phase, in our DFT code (96 atoms): 367 s on 16 vCPUs (AMD EPYC 9R45).", "the phases relaxed again in PBEsol, in our DFT code, with steps from PET-MAD (96 atoms): 50 s on 8 vCPUs (AMD EPYC).", "PBEsol relaxations and responses to fields and strains, for 1 phase, in our DFT code (96 atoms): 546 s on 16 vCPUs (Intel Xeon 6975P-C).", "the phases relaxed again in LDA, in our DFT code, with steps from PET-MAD (96 atoms): 48 s on 8 vCPUs (Intel Xeon).", "LDA relaxations and responses to fields and strains, for 1 phase, in our DFT code (96 atoms): 407 s on 16 vCPUs (AMD EPYC).", "HSE06 single points in our DFT code, with a search for lower electronic states (96 atoms): 10 s on one H100."]}